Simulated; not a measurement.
{"formula": "Ca5Si2O8(SO4)", "space_group": "Pnma", "property": "effective masses", "method": {"name": "r²SCAN without spin–orbit coupling or phonons, as the bare bands' conductivity masses, averaged over each edge's carriers at 300 K", "program": "The DFT code and BoltzTraP2 26.3.1", "known_error": "We have no test on bands as narrow as its holes', whose masses depend strongly on the functional, and whose real carriers often hop as small polarons, while in our tests the electrons' masses of 12 semiconductors were 8% off HSE06's."}, "notes": ["A carrier's mass is the harmonic mean over directions.", "The distance to the next band is the least at one k-point, among the states within 0.1 eV of the edge.", "Coordinates of k are in the reciprocal axes of the conventional cell.", "The remaining notes are on the crystal's structure and ground state.", "The gap in r²SCAN is typically 20 to 30% too narrow, by our tests."], "structure": {"cell": {"a": 6.834, "b": 15.364, "c": 10.167}, "sites": [["Ca", "4c", 0.0482, 0.25, 0.1896], ["Ca", "8d", 0.1366, 0.5867, 0.5678], ["Ca", "8d", 0.144, 0.5963, 0.1589], ["Si", "8d", 0.1534, 0.5747, 0.8668], ["S", "4c", 0.0183, 0.25, 0.587], ["O", "4c", 0.2334, 0.25, 0.6015], ["O", "4c", 0.4556, 0.25, 0.0528], ["O", "8d", 0.0322, 0.1098, 0.0451], ["O", "8d", 0.0625, 0.6704, 0.3516], ["O", "8d", 0.1112, 0.0085, 0.7695], ["O", "8d", 0.1812, 0.0503, 0.4764], ["O", "8d", 0.2144, 0.6543, 0.7691]], "relaxed_in": "r²SCAN", "starting_structure": "a measured one from the Crystallography Open Database"}, "values": {"electron_mass_mₑ": 0.58, "electron_masses_by_direction_mₑ": {"along a": 0.57, "along b": 0.58, "along c": 0.6}, "electron_density_of_states_mass_mₑ": 0.58, "effective_density_of_conduction_states_at_300_K_per_cm3": 1.1e+19, "conduction_bottom_at": "Γ", "distance_to_the_next_conduction_band_eV": 0.39, "hole_mass_mₑ": 8.5, "hole_masses_by_direction_mₑ": {"along a": 5.5, "along b": 10, "along c": 14}, "hole_density_of_states_mass_mₑ": 9.8, "effective_density_of_valence_states_at_300_K_per_cm3": 7.7e+20, "valence_top_at": "near k = (0, 0, 0.38)", "distance_to_the_next_valence_band_eV": 0.0}, "ground_state": {"method": "r²SCAN", "program": "dft", "energy_above_hull_meV_per_atom": 2, "magnetic_order": "none"}, "run_times": {"this_property": ["r²SCAN single point with band energies, 6 runs (80 atoms, 12 k-points): from 36 s (bands at 16 k-points) to 5.2 min (bands at 320 k-points) on 16 vCPUs (AMD EPYC), summing to 18 min.", "BoltzTraP2, band interpolation and Boltzmann transport (80 atoms, 19 bands, 328 irreducible k-points): 12 s on 4 vCPUs (AMD EPYC).", "Together these used 4.9 vCPU-hours."]}}